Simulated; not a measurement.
{"formula": "ZnMnTe2", "space_group": "R3m", "property": "effective masses", "method": {"name": "r²SCAN+rVV10 without spin–orbit coupling or phonons, as the bare bands' conductivity masses, averaged over each edge's carriers at 300 K", "program": "The DFT code and BoltzTraP2 26.3.1", "known_error": "We have no test on magnets, whose masses depend strongly on the functional."}, "notes": ["A carrier's mass is the harmonic mean over directions.", "The distance to the next band is the least at one k-point, among the states within 0.1 eV of the edge.", "The masses are averaged over magnetic domains.", "Spin–orbit coupling on its heavy atoms can change the masses markedly.", "The moments are held in their order, which a real crystal may have lost at 300 K. Another order, even of nearly the same energy, can halve or double a heavy mass.", "The remaining notes are on the crystal's structure and ground state.", "A non-collinear magnetic order, of which none was calculated, may be lower.", "Without a U, the gap in r²SCAN+rVV10 of a compound with moments on an open d shell can be several times too narrow.", "With spin–orbit coupling a gap in r²SCAN+rVV10 is usually too narrow, so it needn't be nearer the real one than the gap without.", "r²SCAN+rVV10 can choose the wrong magnetic order, or give one to a crystal that really has none."], "caution": "The crystal's structure or ground state is in some doubt; see the notes after the results.", "structure": {"cell": {"a": 4.35, "c": 21.595}, "sites": [["Zn", "3a", 0, 0, 0], ["Mn", "3a", 0, 0, 0.499], ["Te", "3a", 0, 0, 0.3731], ["Te", "3a", 0, 0, 0.8777]], "relaxed_in": "r²SCAN+rVV10", "starting_structure": "a calculated one from the Alexandria database"}, "values": {"electron_mass_mₑ": 0.63, "electron_masses_by_direction_mₑ": {"in the ab plane": 0.8, "along c": 0.44}, "electron_density_of_states_mass_mₑ": 0.96, "effective_density_of_conduction_states_at_300_K_per_cm3": 2.4e+19, "distance_to_the_next_conduction_band_of_its_spin_eV": 0.14, "hole_mass_mₑ": 0.69, "hole_masses_by_direction_mₑ": {"in the ab plane": 0.48, "along c": 6.2}, "hole_density_of_states_mass_mₑ": 1.7, "effective_density_of_valence_states_at_300_K_per_cm3": 5.7e+19, "distance_to_the_next_valence_band_of_its_spin_eV": 0.16}, "ground_state": {"method": "r²SCAN+rVV10", "program": "dft", "energy_above_hull_meV_per_atom": 26, "magnetic_order": "antiferromagnetic"}, "notes_on_the_results": {"notes": ["The magnetic cell is twice as large as the crystal's primitive cell. That folds the bands, so the next band can be the same one, brought from another wavevector.", "The remaining notes are on the crystal's structure and ground state.", "In its magnetic order, a distortion strains the crystal by up to 0.4%, which is averaged out in the structure that is given."]}, "run_times": {"this_property": ["r²SCAN+rVV10 single point with band energies, 5 runs (8 atoms, 160 k-points, spin-polarised): from 19 s (bands at 69 k-points) to 36 s (bands at 320 k-points) on 16 vCPUs (AMD EPYC), summing to 2.3 min.", "BoltzTraP2, band interpolation and Boltzmann transport (8 atoms, 12 bands, 584 irreducible k-points): 7 s on 4 vCPUs (AMD EPYC).", "Together these used 38 vCPU-minutes."]}}